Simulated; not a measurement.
{"step": "SiH3CH3* → CH3* + SiH3*", "covered_by": "I*, 7 in the cell, or 5.6 a nm²", "face": "tetragonal MoSi₂(112)", "about": "Part of a network of reactions for the thermal atomic layer deposition of MoSi2 on itself. The slab was cut from the crystal at rev-vdW-DF2's lattice (a = 3.215, c = 7.867 Å), and is 8.3 Å thick, with its lowest 57% of atoms held and Si outermost. In rev-vdW-DF2 it had the lowest surface energy of 19 endings of 9 low-index faces that aren't polar, each in its smallest cell, at chemical potentials midway between those of the film's equilibria with its two neighbouring solids. In rev-vdW-DF2's tests of this slab with Cl, CO and an adatom, a finer k-mesh than the energies' moved an energy of adsorption by up to 0.02 eV (1.8%), a wider cell (where the site was the same) by 0.03 eV (2.3%), and more held layers by 0.09 eV (7.4%), where the percentages are of those energies' mean size. Its outer atoms shift off their symmetric places, in patterns that lie within 0.02 eV a cell of one another. The film is taken to be this form of the crystal, though it may grow in another, or be amorphous.", "method": "Plane-wave PAW DFT in our DFT code. rev-vdW-DF2 made the structures and vibrations, from starts that learned potentials proposed, and r²SCAN+rVV10, optB88-vdW and RPBE are single points on those structures. optB88-vdW is close kin to rev-vdW-DF2, so their agreement shows little. RPBE has no dispersion, so it binds large fragments too weakly, to the slab and to each other. A star marks what is adsorbed. Energies are electronic, with no zero-point energy unless they say so. PET-MAD ran with D3 dispersion. The slab is Mo24Si60, with its lowest 48 atoms held, in a cell of 1.24 nm² by 25 Å, with a dipole correction. Its k-mesh is 2×2 shifted for structures and 3×3 for energies, which are extrapolated from a Gaussian smearing of 0.2 eV. Each energy had a search for lower electronic states. rev-vdW-DF2's also tested for a magnet, and the other methods have spin only where it found one. In a bond or a structure the slab's atoms are marked (s) and the layer's (l), and z is from the slab's highest atom under the layer alone. Atoms count as bonded within 1.22 times the sum of their covalent radii plus 0.1 Å, and hollows of different stacking aren't told apart. Wavenumbers are with the slab held still, so by the reduced mass the stretch of a bond to one of its atoms is too low, by up to about half where that atom is much the lighter. The layer is held still too, so the stretch of a heavy atom's bond to one of its light atoms can be several times too low. The layer's copies are spectators, and whatever the equation names is added to them. Every structure has that same count, which stay whole on the slab but are arranged anew, and its energy is taken against the layer alone, as its own search arranged it, which needn't be the lowest way. What is added can squeeze the spectators into the rest of a small cell, which can cost more than on a wide face at this coverage. Only a metal atom that is added, bare or in a complex, may bond to spectators, and not if one of its ligands is their like. Any other bond to one counts as another species, and so as another step. Whether such a layer would form, or last at a process's temperature, isn't tested here. Each reactant and product is at its lowest found, in a cell of its own with the whole layer. But SiH3CH3* was sought by landing the free molecule, so a lower form may lie behind a barrier. A path may pass through such a form, and the values still count from the given one.", "the_layer_alone_in_rev-vdW-DF2": {"copies_by_their_bonds": {"I to 1 Si": 6, "I to 1 Mo and 2 Si": 1}, "it_rebuilds_the_face": "It moves atoms of the slab by up to about 1.0 Å."}, "search": "The learned potential PET-MAD began 18 scans and 40 guesses with the bonds half made, tried tops in 112 further arrangements of the spectators, and refined the lowest. A further search put DFT's top on the clean face among the spectators. Another search began from a low pose of SiH3CH3* that DFT had relaxed. DFT tried only the lowest few paths, and a lower one may exist. Moves between sites, of the spectators too, are taken to be faster than the step.", "known_errors": ["Against 15 barriers of small molecules on Ru, Rh, Ir and NiAl, derived from measurements (three are those of functionals that match molecular beams, one of them RPBE), the mean absolute error was 0.41 eV (46% of the mean size) in rev-vdW-DF2, 0.50 (55%) in r²SCAN+rVV10, 0.35 (39%) in optB88-vdW and 0.16 (18%) in RPBE. On average rev-vdW-DF2 put the 7 from the gas 0.56 eV (77%) too low, the 5 splittings on the surface 0.29 eV (31%) too low and the 3 recombinations 0.28 eV (22%) too high. In rev-vdW-DF2, 29 differences between them of over 0.2 eV (0.87 on average) were 58% off, and 86% had the right sign. So rev-vdW-DF2 missed our pass mark (0.2 eV and 25%, with differences under 50% off and 85% right in sign). RPBE met it. Trends between faces are barely tested. No measured case had a halogen, a precursor or a large ligand, or was on Mo or a silicide.", "That check is of clean faces. Among spectators only two values were checked, water's binding among O on Ru and CO's barrier to burning among O on Rh (with 0.44 of a layer, against the measured 0.5), and the mean absolute error was 0.18 eV (20% of the mean size) in rev-vdW-DF2, 0.33 (37%) in r²SCAN+rVV10, 0.18 (21%) in optB88-vdW and 0.27 (30%) in RPBE. These are too few for a pass.", "A lower arrangement may exist. A fragment that is no step's reactant has seldom had such a start.", "Of 161 random states and tops on covered faces, a search twice as long from another seed found one lower by over 0.1 eV for 29 (18%), by 1.12 eV at most, and only a higher one for 25. It found one for 1 of the 2 that had none.", "In 14 random cases with no spin in the narrower cells, VASP's r²SCAN+rVV10 gave the saddles' heights over their two ends within 0.008 eV of this program's on average (1.0% of their mean size), and 0.04 eV at worst."], "outcome": "The top is a saddle that was converged on DFT's forces, with a negative curvature along its mode. DFT relaxations from its two sides gave the structures before and after it. Those could stop at 0.05 eV/Å, so either may be a shelf and no true minimum.", "top_above_the_reactants_eV": {"covered": {"rev-vdW-DF2": 2.21, "r²SCAN+rVV10": 2.27, "optB88-vdW": 2.38, "RPBE": 3.2, "range": "0.99 eV, 39% of their mean size (0.17 eV without RPBE)"}, "clean": {"rev-vdW-DF2": 1.24, "r²SCAN+rVV10": 1.25, "optB88-vdW": 1.35, "RPBE": 1.48}}, "top_above_the_free_molecule_eV": {"covered": {"rev-vdW-DF2": 1.92, "r²SCAN+rVV10": 1.95, "optB88-vdW": 2.0, "RPBE": 3.47, "range": "1.55 eV, 66% of their mean size (0.08 eV without RPBE)", "signs": "agree"}, "clean": {"rev-vdW-DF2": 0.93, "r²SCAN+rVV10": 0.93, "optB88-vdW": 0.97, "RPBE": 1.62}}, "top_above_the_products_eV": {"covered": {"rev-vdW-DF2": 1.89, "r²SCAN+rVV10": 2.02, "optB88-vdW": 1.89, "RPBE": 1.79, "range": "0.23 eV, 12% of their mean size (0.13 eV without RPBE)"}, "clean": {"rev-vdW-DF2": 2.34, "r²SCAN+rVV10": 2.49, "optB88-vdW": 2.43, "RPBE": 2.56}}, "reaction_energy_eV": {"covered": {"rev-vdW-DF2": 0.32, "r²SCAN+rVV10": 0.25, "optB88-vdW": 0.49, "RPBE": 1.41, "range": "1.16 eV, 188% of their mean size (0.24 eV without RPBE)", "signs": "agree"}, "clean": {"rev-vdW-DF2": -1.09, "r²SCAN+rVV10": -1.25, "optB88-vdW": -1.08, "RPBE": -1.08}}, "rise_of_the_top_from_the_clean_face_eV": {"rev-vdW-DF2": 1.0, "r²SCAN+rVV10": 1.02, "optB88-vdW": 1.03, "RPBE": 1.86, "range": "0.86 eV, 70% of their mean size (0.03 eV without RPBE)", "signs": "agree"}, "rates": {"about": "By transition-state theory, at kT/h over the highest in free energy of the top and the two sides, with no tunnelling, diffusion or count of equivalent paths. Where two fragments meet, a constant is per site, and is to be multiplied by both coverages. The adsorbate's atoms vibrate harmonically on a rigid slab, with imaginary modes and those under 50 cm⁻¹ raised to that, which understates the entropy of what is loosely bound. They leave out the layer's own vibrations and the entropy of its arrangements.", "°C": [200, 300, 400], "forward": {"rev-vdW-DF2_zero_point_change_to_the_top_eV": -0.05, "rev-vdW-DF2_prefactor_over_the_top_at_300_°C_per_s": "1.4e+11", "log10_rate_constant_per_s": {"rev-vdW-DF2": [-11.8, -7.8, -5.0], "r²SCAN+rVV10": [-12.5, -8.4, -5.5], "optB88-vdW": [-13.7, -9.4, -6.3], "RPBE": [-22.4, -16.6, -12.4], "range": [10.6, 8.8, 7.4], "range_without_RPBE": [1.9, 1.6, 1.3]}}, "backward": {"rev-vdW-DF2_zero_point_change_to_the_top_eV": -0.06, "rev-vdW-DF2_prefactor_over_the_top_at_300_°C_per_s": "1.7e+13", "log10_rate_constant_per_s": {"rev-vdW-DF2": [-6.4, -2.9, -0.4], "r²SCAN+rVV10": [-7.8, -4.1, -1.5], "optB88-vdW": [-6.4, -2.9, -0.5], "RPBE": [-5.3, -2.0, 0.3], "range": [2.5, 2.1, 1.8], "range_without_RPBE": [1.4, 1.2, 1.1]}}, "from_the_gas": {"about": "Of an ideal gas that is trapped at every collision, and then either leaves or takes this step, on 15 sites a nm². It assumes a free way to where the path begins, which may be a ready hole in the layer, so the real chance may be orders of magnitude lower.", "collisions_per_site_and_s_at_10_Pa": [12000.0, 11000.0, 10000.0], "log10_chance_per_collision_if_the_way_in_is_free": {"rev-vdW-DF2": [-24.8, -21.1, -18.4], "r²SCAN+rVV10": [-25.0, -21.3, -18.6], "optB88-vdW": [-25.5, -21.7, -19.0], "RPBE": [-41.3, -34.7, -30.0], "range": [16.5, 13.6, 11.6], "range_without_RPBE": [0.7, 0.6, 0.6]}}}, "in_rev-vdW-DF2": {"apart": {"SiH3CH3*": "it lies clear of the slab", "CH3*": "C to 1 Si", "SiH3*": "Si to 1 Mo and 2 Si; H to 1 Si"}, "along_the_path": {"before": {"eV_against_the_top_on_the_structures_mesh": -1.94, "parting_C1–Si5_Å": 1.88, "bonded": "it lies clear of the slab"}, "top": {"eV_against_the_top_on_the_structures_mesh": 0.0, "parting_C1–Si5_Å": 2.26, "bonded": "C to 1 Si; Si to 2 Si"}, "after": {"eV_against_the_top_on_the_structures_mesh": -1.35, "parting_C1–Si5_Å": 3.6, "bonded": "C to 1 Si; Si to 1 Si"}}, "at_the_top": {"bonds_to_the_slab_Å": {"C1–Si(s)": [2.1], "Si5–Si(s)": [2.75, 2.83]}, "own_bonds_Å": {"C1–H2": 1.11, "C1–H3": 1.1, "C1–H4": 1.1, "C1–Si5": 2.26, "Si5–H6": 1.5, "Si5–H7": 1.49, "Si5–H8": 1.49}, "bader_charge_e": -0.17, "bader_charges_e": {"C1": -0.78, "H2": 0.08, "H3": 0.05, "H4": 0.07, "Si5": 2.31, "H6": -0.62, "H7": -0.64, "H8": -0.63}, "work_function_eV": {"the_layer_alone": 5.22, "with_it": 4.82}, "wavenumbers_cm-1": "338i 103 138 168 193 258 348 373 471 558 617 720 804 859 923 1192 1358 1362 2048 2142 2165 2860 2938 3025", "to_the_nearest_spectators_Å": ["H7–I(l) 2.93", "H2–I(l) 3.16", "H4–I(l) 3.24"], "structure_Å": "C1 0.00 0.00 1.77; H2 -0.80 -0.66 1.37; H3 -0.55 0.58 2.53; H4 0.75 -0.66 2.24; Si5 1.32 1.84 1.87; H6 2.57 2.32 1.20; H7 0.29 2.92 1.95; H8 1.62 1.40 3.26; Si(s) 0.35 0.39 -0.26; Si(s) 0.28 2.74 -0.61; I(l) -2.54 2.66 1.20; I(l) -1.90 -3.61 1.06; I(l) 1.88 -3.69 2.43"}}, "notes": ["The two faces' tops are bound in unlike ways, so their difference includes a change of path.", "In RPBE the reactant lies above the free molecule at this structure, so barriers and rates from that state mean little there."], "doubts": ["Some of these results are doubtful; see the notes after them."], "notes_on_the_results": {"doubts": ["SiH3CH3*, with the layer, moves an atom of the slab by about 0.99 Å, so it doesn't simply lie on the face as that was cut.", "CH3*, with the layer, moves an atom of the slab by about 0.97 Å, so it doesn't simply lie on the face as that was cut.", "SiH3*, with the layer, moves an atom of the slab by about 1.09 Å, so it doesn't simply lie on the face as that was cut.", "The top, with the layer, moves an atom of the slab by about 1.16 Å, so it doesn't simply lie on the face as that was cut.", "The clean face's top moves distant atoms of the slab by up to 0.45 Å, so its energy may include a change of the face itself."]}, "run_times": ["a search for a fragment's layers with the learned potential PET-MAD (102 atoms): 2,400 s on 16 vCPUs (AMD EPYC).", "anneals by molecular dynamics, and relaxations with a learned potential, and not DFT (91 atoms): 99 s on one shared H100.", "relaxations with a learned potential, and not DFT (91 atoms): 2 s on one shared H100.", "rev-vdW-DF2 relaxation of a slab in our DFT code, 5 runs (91 atoms): 82 to 310 s each on 16 vCPUs (AMD EPYC, Intel Xeon).", "rev-vdW-DF2 single point on a slab in our DFT code, with a search for lower electronic states, 3 runs (91 to 99 atoms): 75 to 413 s each on 16 vCPUs (AMD EPYC, Intel Xeon).", "a search for a fragment's poses with the learned potential PET-MAD (92 atoms): 334 s on 16 vCPUs (AMD EPYC).", "a search for a step's saddles with the learned potential PET-MAD, 4 runs (92 to 99 atoms): 959 to 3,966 s each on 16 vCPUs (AMD EPYC, Intel Xeon).", "a search for a fragment's poses among spectators with the learned potential PET-MAD (99 atoms): 535 s on 16 vCPUs (Intel Xeon).", "rev-vdW-DF2 search for a saddle and its ends in our DFT code, with the learned potential PET-MAD choosing the steps, 2 runs (99 atoms): 708 to 1,105 s each on 16 vCPUs (AMD EPYC, Intel Xeon).", "r²SCAN+rVV10 single point on a slab in our DFT code, with a search for lower electronic states, 2 runs (91 to 99 atoms): 114 to 192 s each on 16 vCPUs (AMD EPYC).", "optB88-vdW single point on a slab in our DFT code, with a search for lower electronic states, 2 runs (91 to 99 atoms): 60 to 90 s each on 16 vCPUs (AMD EPYC, Intel Xeon).", "RPBE single point on a slab in our DFT code, with a search for lower electronic states, 2 runs (91 to 99 atoms): 31 to 61 s each on 16 vCPUs (AMD EPYC).", "rev-vdW-DF2 force constants of an adsorbate by finite differences in our DFT code, 2 runs (99 atoms): 365 to 531 s each on 16 vCPUs (AMD EPYC, Intel Xeon)."]}